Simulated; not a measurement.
{"formula": "Cs2PdAt2Cl4", "space_group": "I4/mmm", "property": "electric field gradients and quadrupole couplings", "method": {"name": "r²SCAN+rVV10", "program": "dft", "known_error": "In our tests on 74 crystals, 83 quadrupole couplings of various elements lay typically 10% from the measured ones, and within 25% four times in five, though small ones can be far off."}, "notes": ["The gradients are for atoms at rest. Vzz is the tensor's principal value of largest size. A coupling is the size of eQVzz/h, for the isotope's tabulated quadrupole moment Q (Stone, IAEA, INDC(NDS)-0833, 2021).", "Spin–orbit coupling is left out, which can move the gradients at and beside At. In our tests it moved some heavy elements' by next to nothing, and Bi's in Bi₂Se₃ by over half.", "We haven't compared a gradient at At with measurement, so the known error doesn't cover it.", "The remaining notes are on the crystal's structure and ground state.", "Nearly all the compounds of At from which the hull is built are copies of like elements' compounds, so a missing competing phase is likelier than usual.", "Spin–orbit coupling, left out unless a result names it, is strong in At. In our r²SCAN tests it raised four astatides' formation energies by 0.2 eV per At atom, lowered KAtF₄'s by as much, and narrowed the astatides' gaps by up to 0.9 eV.", "The ground state's two gaps alone don't show whether spin–orbit coupling has inverted the bands.", "With spin–orbit coupling a gap in r²SCAN+rVV10 is usually too narrow, unless the bands are inverted, so it needn't be nearer the real one than the gap without."], "caution": "The crystal's structure or ground state is in some doubt; see the notes after the results.", "values": {"sites": {"Cs": {"Vzz_1e21_V_per_m2": 2.95, "asymmetry": 0.0, "isotope": "133Cs", "quadrupole_coupling_size_MHz": 0.245, "highest_NQR_line_MHz": 0.052}, "Pd": {"Vzz_1e21_V_per_m2": null}, "At": {"Vzz_1e21_V_per_m2": 261, "asymmetry": 0.0}, "Cl": {"Vzz_1e21_V_per_m2": 19.5, "asymmetry": 0.07, "Vzz_axis": "at right angles to c (towards a neighbouring Pd)", "isotope": "35Cl", "quadrupole_coupling_size_MHz": 38.6, "highest_NQR_line_MHz": 19.3}}}, "structure": {"cell": {"a": 8.114, "c": 9.086}, "sites": [["Cs", "4d", 0, 0.5, 0.25], ["Pd", "2a", 0, 0, 0], ["At", "4e", 0, 0, 0.3354], ["Cl", "8h", 0.2018, 0.2018, 0]], "relaxed_in": "r²SCAN+rVV10", "starting_structure": "a guess, made by putting other elements into another crystal's structure, with its cell estimated from like compounds, by learned potentials and a fit to DFT's volumes"}, "ground_state": {"method": "r²SCAN+rVV10", "program": "dft", "energy_above_hull_meV_per_atom": 0, "magnetic_order": "none"}, "notes_on_the_results": {"notes": ["In 10²¹ V/m², Vzz comes out as −4.95 (asymmetry 0.00) at Pd. That isn't given as a value, since it's what is left of large parts that cancel, on which our codes have disagreed.", "Among the atoms of Cl, Vzz lies along 2 different directions.", "By Löwdin's projections, Cl's p orbital along the axis of Vzz holds 1.60 electrons, and the two across it 1.90 each on average. These counts move charge from anions to cations, so they compare only between sites with like neighbours, and to about 0.03 electron. In our tests such counts followed large changes of a gradient, but not always those of about 10%.", "The remaining notes are on the crystal's structure and ground state.", "In our tests on compounds of Rh, Ir, Pd, Pt or Au with oxygen or a halogen, so narrow a gap in r²SCAN+rVV10 was typically 45 to 65% narrower than HSE06's, which may itself be too wide."]}, "run_times": {"this_property": ["r²SCAN+rVV10 single point with electric field gradients (9 atoms, 5×5×5 k-mesh): 29 s on 4 vCPUs (Intel Xeon).", "r²SCAN+rVV10 single point (9 atoms, 5×5×5 k-mesh): 32 s on 4 vCPUs (Intel Xeon).", "Together these used 4.1 vCPU-minutes."]}}